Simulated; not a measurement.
{"formula": "ZrF4", "space_group": "P2_1/c", "property": "point defect", "of": {"defect": "Ta on Zr's site"}, "method": {"name": "r²SCAN supercell at one k-point, searched from several starting structures in PBEsol, relaxed in VASP, given its energies by single points in our DFT code, corrected for its size, and set against HSE06's band edges", "program": "VASP 6.6.1 for the supercells' structures, with our DFT code for their energies, our DFT code for the band edges and the permittivity, and pydefect 0.10.1 for the correction", "known_error": "Twenty donors' levels were 0.15 eV from measured ones on average, but the seven deeper than 0.1 eV were 0.4 off and the worst 1.4; formation energies were 0.5 eV off for Schottky and Frenkel pairs, nearly all in halides, and a like calculation of neutral oxygen vacancies was 0.8 eV off. All those tests but the oxygen vacancies' had VASP's energies for the supercells, and not our DFT code's. The cells weren't relaxed again in our DFT code, which would usually change the energies only slightly. A capture's relaxation and emission peak are more sensitive to that."}, "notes": ["Charges from +1 to −1 were calculated, in a supercell of 80 atoms whose images lie 10.1 Å apart. There, at one mean-value k-point, away from Γ, VASP relaxed ten defect structures with PBEsol, and then, with r²SCAN, the best at each charge that the defect held. A relaxation stops, often at its first step in the second functional, once it is predicted to gain under 4 meV more in the first or 8 meV in the second, and that gain is counted. One that runs out of steps may have up to 50 meV left. The size correction (after Kumagai and Oba) uses a static permittivity of 8.7 to 12.4 by axis.", "Where Ta has a partly filled d or f shell, its levels are less sure, since r²SCAN misplaces such a shell.", "Each charge's spin was chosen at a k-point that splits degenerate levels, and in PBEsol unless another came close there, so a higher one may be the true one. Only the nearest neighbours are listed, so longer bonds may be left out. HSE06 often makes so wide a gap too narrow, by a few tenths of an eV or, in the widest, by over 2 eV, so levels may lie further from one edge or both than is given, and one just inside the true gap may be missed. The edges' error also passes into the formation energies of charged states, and of those with a shallow or localised carrier.", "Spin–orbit coupling is left out, though it is strong in the 5d shell of Ta, so any level or spin that involves that shell is less sure.", "The remaining notes are on the crystal's structure and ground state.", "The measured crystal that matches it was made under high pressure, and may be only metastable at normal pressure.", "The gap of a halide in r²SCAN is typically 25 to 35% too narrow, by our tests."], "caution": "Some of these results are doubtful; see the notes after them.", "structure": {"cell": {"a": 5.589, "b": 5.602, "c": 7.98, "beta": 105.91}, "sites": [["Zr", "4e", 0.2117, 0.1666, 0.1698], ["F", "4e", 0.0053, 0.0399, 0.7086], ["F", "4e", 0.1414, 0.6578, 0.5213], ["F", "4e", 0.3131, 0.2405, 0.4522], ["F", "4e", 0.4827, 0.0423, 0.7348]], "relaxed_in": "r²SCAN", "starting_structure": "a measured one from the Crystallography Open Database"}, "values": {"host_band_gap_eV": 7.84, "stable_charges": [1, 0], "further_charges_may_be_stable": true, "transition_levels": [{"charges": "+1/0", "above_valence_band_eV": 6.37, "below_conduction_band_eV": 1.47}], "formation_energy_with_fermi_level_at_valence_band_top_eV": {"+1": -5.83, "0": 0.54}, "formation_energy_with_fermi_level_in_mid_gap_eV": -1.91, "growth_for_these_energies": {"favours_the_defect": "most", "chemical_potentials_from_elements_at_0_K_eV": {"Ta": -0.09, "Zr": -3.65}, "in_equilibrium_with": ["solid Ta₂F₅ (structure by analogy)", "solid TaF₅ from the Materials Project"]}, "unpaired_electrons": {"+1": 0, "0": 1}, "capture_of_a_carrier": {"charge_before": 0, "captures": "hole", "zero_phonon_line_eV": 6.37, "relaxation_energy_eV": 1.44, "mean_phonon_energy_meV": 72, "huang_rhys_factor": 20.1, "classical_barrier_to_nonradiative_capture_eV": 4.21, "emission_peak_if_radiative_eV": 4.93, "emission_width_at_300_K_eV": 0.81}}, "ground_state": {"method": "r²SCAN", "program": "our DFT code", "energy_above_hull_meV_per_atom": 0, "magnetic_order": "none"}, "notes_on_the_results": {"notes": ["Aligned by the mean electrostatic potential, HSE06's valence-band top lies 1.06 eV below r²SCAN's, and its conduction-band bottom 0.49 eV above r²SCAN's, whose gap is 6.29 eV with the supercell's settings. Unless it is said below, a deep level stays put while those edges move, so its depth changes by that edge's shift.", "The formation energies and levels are from single points in our DFT code with r²SCAN, at the same k-point, on the structures that VASP relaxed: the perfect cell's and the defect's at charges of +1, 0 and −1. The elements' energies are our DFT code's too, as the chemical potentials are. The structures, the spins, the orbitals that decide which states count and the relaxation that follows a capture are VASP's. So are r²SCAN's own gap and band edges above, and the energy by which the perfect crystal traps a carrier, which therefore compares only roughly with the energies here.", "At a charge of +1, it has 8 F at 1.93 to 2.11 Å, where Zr had 8 F at 2.04 to 2.21 Å. At a charge of 0, with one unpaired electron and 89% of the atoms' spin on one Ta, it has 8 F at 2.05 to 2.14 Å, where Zr had 8 F at 2.04 to 2.21 Å. At a charge of −1, it has 8 F at 2.04 to 2.12 Å, where Zr had 8 F at 2.04 to 2.21 Å.", "At a charge of 0 the defect can capture a hole from the valence-band top, which frees 6.37 eV. The atoms then move, by 1.7 amu^½ Å in mass-weighted distance, and give 1.44 eV to phonons, so the emission peaks at 4.93 eV. Of that relaxation, 0.57 eV is the correction for the cell's size, mostly for the ions' polarisation beyond it. The motion and its forces are only those within the cell. By the forces that set off that motion, the phonons' mean energy is 72 meV, and so the Huang–Rhys factor is 20. That makes the band 0.76 eV wide at half its height in the cold, and 0.81 eV at 300 K. The two states' parabolas cross 4.2 eV up, which is the classical barrier to capture without light. Any error in HSE06's gap passes into these energies. Stiff modes rule the phonons' mean energy, so the Huang–Rhys factor is a lower bound. This isn't the light of a transition within Ta's own d or f shells, which wasn't calculated. The hole is taken from its band's edge, though by this method it first traps itself in this crystal, by 2.01 eV, which would lower the zero-phonon line by as much. In our tests in GaN, this method's emission peaks were 0.15 to 0.9 eV too low.", "At a charge of −1, but for the move of the conduction-band bottom to HSE06's, electrons are bound hardly more deeply than in the perfect crystal, if at all, and may lie on the host. So that charge isn't counted. Whether a charge more negative than 0 is stable isn't known, since that turns on an energy that this method can't give.", "These numbers aren't settled, and are only for information. With the Fermi level at the valence-band top, the formation energy came out at 8.37 eV at a charge of −1. Counted from the valence-band top, the runs put the level (0/−1) at 7.83 eV.", "F₂ is taken as no richer than at 1000 K and 1 bar, and all else is at 0 K. With the Fermi level less than 5.83 eV above the valence-band top its energy is below zero, so it would form until it had pushed the Fermi level back."]}, "run_times": {"this_property": ["Our DFT code, r²SCAN single point, 5 runs: from 8 s (20 atoms, 40 k-points) to 89 s (80 atoms, 1 k-point) on 4 vCPUs, summing to 4.1 min.", "Our DFT code, HSE06 single point with band energies (20 atoms, 24 k-points, bands at 4 k-points): 82 s on 16 vCPUs (AMD EPYC).", "Our DFT code, r²SCAN single point with band energies (20 atoms, 90 k-points, bands at 4 k-points): 16 s on 4 vCPUs (AMD EPYC).", "Our DFT code, r²SCAN DFPT Γ-point phonons, permittivity and Born charges with their ground state (20 atoms, 40 k-points, further k-points of its own for the field's response): 41 s on 16 vCPUs (AMD EPYC).", "pydefect, finite-size charge corrections, 12 runs: 2 to 3 s each on 4 vCPUs (AMD EPYC), summing to 31 s.", "Its runs, timed or not, include those on the perfect crystal, and any on an element, but not those behind its hull of competing phases."]}}